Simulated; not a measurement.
{"title": "Selective deposition: binding and first reactions of CoCp₂ [bis(cyclopentadienyl)cobalt] on amorphous Al₂O₃ with 7.2 OH per nm²", "notation": "A star marks what is bound to the surface. Cp is cyclopentadienyl.", "series": [{"series": "Selective deposition: CoCp₂ [bis(cyclopentadienyl)cobalt] on each surface", "what_changes": "the surface"}, {"series": "Selective deposition: each precursor on amorphous Al₂O₃ with 7.2 OH per nm²", "what_changes": "the precursor"}], "method": {"slab": "The slab was cut from a glass that the learned potential PET-MAD-S 1.6 quenched from the melt, and that r²SCAN+rVV10 relaxed to zero stress. Its lower part is held, and carries three split water molecules. That potential placed the water, and annealed the slab, and r²SCAN+rVV10 then chose among several forms. For this record DFT relaxed all but the 52 held atoms of the slab's 111 (Al₃₆H₁₄O₆₁), in a periodic cell of 10.36 by 10.70 Å at 90° (1.11 nm²) that is 32.5 Å high.", "dft": "Plane-wave PAW DFT in our DFT code, with a cutoff of 540 eV (around which the plane waves fade out), the Γ point alone, Gaussian smearing of 0.01 eV and a dipole correction. Each gas is one molecule in a box, at the same cutoff. Structures were converged on r²SCAN+rVV10's own forces, to 0.03 eV/Å unless a doubt says otherwise, by our optimiser, in which a learned potential only chooses the next point. Each energy is then a single point with a search for lower electronic states, magnetic ones included. The values in HSE06-D3(BJ), optB88-vdW and rev-vdW-DF2 are such single points on r²SCAN+rVV10's structures, and not those methods' own minima or saddles. ωB97M-V was run only where r²SCAN+rVV10 gives the slab a gap of over 1.2 eV in all the states concerned.", "search_for_poses": "Poses of the whole molecule were proposed by the learned potential PET-MAD-S 1.6.0 and another learned potential, from 240 starts and by brief heating. DFT relaxed 6 of the lowest. The bound state is the lowest that stayed whole, of those and of the reactions' own starts, and a lower one may exist.", "search_for_reactions": "The sorts of reaction were chosen by rule, from the molecule's groups and the face's sites. Each was searched with the potential PET-MAD (PET-MAD-S 1.6, learned from r²SCAN without spin), with D3(BJ) added, from many docked starts at a few sites of each kind and from the lowest poses, by climbing from half-made bonds and by driving them. A second search with a learned potential proposed further paths. DFT followed the likeliest paths of the likeliest sorts, going by their tops and by how firmly their products are held. A product is its own path's, and a lower one may lie at another site. A saddle has a negative curvature in DFT, and was followed down on both sides. No barrier was searched for between the gas, the bound state and a path's own start. A lower path, or another reaction altogether, may exist.", "warnings": "The optimiser's points go through the program's interface for dynamics, which can warn of a trajectory's energy whenever the search jumps to an unrelated structure. A real change of electronic state at a given structure shows against its single point, and is then listed as a doubt.", "states": "All of these are r²SCAN+rVV10's, unless a key names another method. An atom's number is its place in the cell, and a bonded neighbour is any atom within about 1.3 times the sum of the covalent radii, which at a saddle can be a mere contact. Energies count from the surface before the step, with any arriving gas far away. An imaginary wavenumber is from DFT's curvature along a direction that the optimiser's model gave, so its size is a lower limit. Atoms' moments are Hirshfeld's. A slab's gap and edges are those of the whole thin slab at its k-points, surface states and underside included, so they aren't the material's own. Where a molecule has no bound empty level, its LUMO is a state of its box. The dipole is the whole cell's, and is positive where its positive end is on top. Lists of vibrations hold the other atoms still, and so can give a smaller imaginary one. Positions are those of the molecule and the atoms that hold it, with the vacuum along +z."}, "known_errors": ["This method's transition states missed our check against measurements: r²SCAN+rVV10 put 18 of 19, mostly of small molecules on silicon and metals, lower against the gas than experiments do, and was off by 0.38 eV on average (76% of their mean size, or 3.7 decades in a rate at 250 °C), and rev-vdW-DF2 by 0.30 eV (59%). A second check judged r²SCAN+rVV10's mean errors by pass marks that we fixed beforehand. Its measurements are mostly of small molecules, and its desorptions mostly of weakly bound ones, near 200 K. The 55 free-energy barriers to desorption from metals were 22% off, mostly too high, which passes, but is no better than guessing one value for all (rev-vdW-DF2 was 30% off, mostly too low, and misses). Without Au and Ag r²SCAN+rVV10's error is 32%, which would miss. The 31 on bare oxides and graphite were 18% off, which passes (rev-vdW-DF2 was 29% off, and misses). The 20 prefactors of desorption were 1.5 decades off, mostly too high, which only just passes, but is no better than guessing one value for all. The 16 free-energy barriers to a first reaction on metals were 26% off, mostly too low, which misses (rev-vdW-DF2 was 26% off, mostly too low, and misses). The 14 free-energy barriers to a layer's decomposition on metals were 51% off, mostly too high, which misses, and is no better than guessing one value for all (rev-vdW-DF2 was 50% off, and misses). The worst was four times too high, in a perfect layer that left its fragments no free site, and 3 more layers gave no value. The 10 chances that a precursor reacts at a collision were 4.2 decades off, too high in 8, which misses, and is no better than guessing one value for all (rev-vdW-DF2 was 4.0 decades off, too high in 8, and misses). About half of those references are our estimates from the dose that saturates a face, whereas the calculation is for its best site. The 12 chances that H₂ or CH₄ reacts at a collision with a metal were 1.6 decades off, too high in 12, which passes (rev-vdW-DF2 was 1.0 decades off, too high in 10, and passes). The 43 full layers' densities were 27% off, which misses. On metals the outcome was right for 42 of 43 molecules that react on heating, and 18 of 27 that leave whole, which misses. Another 5 of its slowest cases hadn't ended. No rate was checked for a precursor of Mo, Ru or Hf, on a native oxide, or for any precursor on a layer.", "In r²SCAN+rVV10, 39 bound states moved by 0.02 eV on average (1% of the binding), and by 0.2 eV at most. The tops of 34 fastest reactions moved by 0.11 eV (11% of the barrier): four were lower by 0.1 to 0.5 eV, and three were higher, the worst by 0.8 and 1.2 eV. Once a slower reaction's top fell by 0.5 eV, which made it the fastest. Both searches share their potentials and their rules for sites, so they can miss the same path.", "Four cases with cobalt's spin, three of them on its oxide, were repeated in VASP as r²SCAN+rVV10 single points. Of their 14 energies, 12 agree within 0.03 eV (by 1% of their mean size, on average). The other two are 0.4 and 1.1 eV higher in VASP (32% and 24%), which kept another spin in the first, and probably another electronic state in the second. Two repeats on the metal didn't finish.", "Outside the rates, energies are electronic ones, extrapolated to no smearing, with no zero-point, thermal or entropy terms and no spin–orbit coupling. They hold for this slab and coverage, and the slab's size wasn't varied for this case.", "The face is one ideal slab, without steps, defects or impurities other than any that its description names, and it carries one such molecule in each cell.", "These are calculated steps on ideal slabs, and no forecast of whether or where a film grows, even where the methods agree. A rule that we built on such steps called 22 of 50 published cases of selective deposition rightly (44%), where always saying “no selectivity” gets 25.", "The Al₂O₃ slab isn't in its lowest form. The values here count from the slab as it was prepared, unless they say otherwise."], "doubts": ["This is one patch of 1.1 nm² of one glass, whose sites differ from each other and from other patches'."], "binding": {"value": {"quantity": "adsorption energy, which is negative where it binds. With its sign turned it's the barrier to desorption, if none lies in the way of adsorption", "eV": {"r²SCAN+rVV10": -0.88, "HSE06-D3(BJ)": -0.94, "optB88-vdW": -1.02, "rev-vdW-DF2": -0.78}, "agreement": "The slab's 4 methods with dispersion agree on the sign, and span 0.24 eV, or 27% of r²SCAN+rVV10's value."}, "relaxed_poses_above_the_lowest_in_r²SCAN+rVV10_eV": "0.00, 0.01, 0.01, 0.02, 0.04, 0.08. These are the relaxations' own energies, before any search for a lower magnetic state.", "held_by": "no bond or hydrogen bond, going by distances", "shortest_distances_Å": {"its H to the face's Al": 3.01}, "states": {"the surface alone": {"bonded_neighbours_Å": {"Al68": "O52 1.73, O69 1.74, O53 1.77, O86 1.84", "Al80": "O69 1.73, O61 1.74, O46 1.78, O76 1.81"}, "bader_charges_e": {"Al68": 2.57, "Al80": 2.57}, "gap_eV": {"r²SCAN+rVV10": 4.59, "HSE06-D3(BJ)": 5.68}, "band_edges_from_the_vacuum_eV": {"r²SCAN+rVV10": {"highest_filled": -6.72, "lowest_empty": -2.14}, "HSE06-D3(BJ)": {"highest_filled": -7.6, "lowest_empty": -1.92}}, "dipole_e_Å": -0.24}, "the free molecule": {"bonded_neighbours_Å": {"Co112": "10 C at 2.06 to 2.12", "H122": "C117 1.08", "H132": "C127 1.08"}, "bader_charges_e": {"Co112": 0.78, "H122": 0.04, "H132": 0.04}, "moments_muB": {"molecule": 1.0, "Co112": 0.81}, "homo_lumo_gap_eV": {"r²SCAN+rVV10": 0.87, "HSE06-D3(BJ)": 2.43}}, "the bound molecule": {"bonded_neighbours_Å": {"Al68": "O52 1.73, O69 1.74, O53 1.77, O86 1.84", "Al80": "O69 1.72, O61 1.74, O46 1.78, O76 1.82", "Co112": "10 C at 2.05 to 2.13", "H122": "C117 1.08", "H132": "C127 1.08"}, "bader_charges_e": {"Al68": 2.57, "Al80": 2.57, "Co112": 0.79, "H122": 0.04, "H132": 0.06, "sum over the atoms from the gas": 0.02}, "moments_muB": {"cell": 1.0, "Co112": 0.81}, "gap_eV": {"r²SCAN+rVV10": 0.9, "HSE06-D3(BJ)": 2.25}, "dipole_e_Å": -0.12}}, "vibrations": {"method": "r²SCAN+rVV10, harmonic, with imaginary wavenumbers written as negative", "moving_atoms": "C10H10Co", "zero_point_energy_less_the_reactants_eV": 0.05, "wavenumbers_per_cm": [3238, 3236, 3229, 3228, 3222, 3214, 3213, 3208, 3206, 3188, 1460, 1456, 1428, 1424, 1375, 1362, 1356, 1329, 1279, 1274, 1130, 1130, 1074, 1064, 1061, 1050, 1031, 1028, 1002, 996, 919, 907, 905, 896, 871, 856, 843, 842, 840, 814, 792, 787, 786, 754, 607, 602, 593, 409, 402, 348, 333, 284, 226, 222, 157, 154, 78, 65, 62, 51, 44, 32, 23]}, "positions_Å": "O46 2.47 5.65 12.56; O52 2.30 1.42 13.32; O53 4.52 3.56 12.75; O61 0.54 5.49 14.53; Al68 3.50 2.58 13.80; O69 2.64 3.74 14.77; O76 3.48 6.57 14.88; Al80 2.26 5.36 14.30; O86 5.07 1.91 14.47; Co112 3.11 3.66 18.74; C113 2.94 1.56 18.76; C114 4.00 2.02 19.62; C115 4.99 2.66 18.83; C116 4.47 2.74 17.51; C117 3.24 2.01 17.46; H118 2.06 1.02 19.06; H119 4.05 1.85 20.69; H120 5.88 3.14 19.20; H121 4.93 3.26 16.68; H122 2.61 1.88 16.59; C123 1.29 4.61 19.28; C124 2.35 4.87 20.22; C125 3.38 5.60 19.55; C126 3.03 5.64 18.18; C127 1.72 5.07 18.02; H128 0.37 4.10 19.50; H129 2.34 4.62 21.27; H130 4.31 5.94 19.99; H131 3.64 6.04 17.38; H132 1.16 5.00 17.10"}, "reactions": [{"sort": "exchange of its C₅H₅ with the face's O–H", "equation": "O–H* + CoCp₂ → O–Co(C₅H₅)* + CpH", "reacting_bonds": {"where_the_path's_search_began": "at an OH bonded to one Al, with the proton of a neighbour, an OH bonded to two Al", "bonds_to_form": ["H101–C113", "Co112–O106"], "bonds_to_break": ["O100–H101"], "bonds_free_to_break_or_stay": ["Co112–C113", "Co112–C114", "Co112–C115", "Co112–C116", "Co112–C117"]}, "outcome": "Two saddles were found on the path.", "doubts": ["Some of these results are doubtful; see the notes after them."], "values": [{"quantity": "barrier, from the bound molecule to the highest saddle", "eV": {"r²SCAN+rVV10": 1.23, "HSE06-D3(BJ)": 1.29, "optB88-vdW": 1.3, "rev-vdW-DF2": 1.34}, "agreement": "The slab's 4 methods with dispersion span 0.11 eV, or 9% of r²SCAN+rVV10's value."}, {"quantity": "energy of the highest saddle, from the reactants apart", "eV": {"r²SCAN+rVV10": 0.36, "HSE06-D3(BJ)": 0.35, "optB88-vdW": 0.28, "rev-vdW-DF2": 0.57}, "agreement": "The slab's 4 methods with dispersion agree on the sign, and span 0.29 eV, or 81% of r²SCAN+rVV10's value."}, {"quantity": "reaction energy with all the products on the surface, from the reactants apart", "eV": {"r²SCAN+rVV10": -0.05, "HSE06-D3(BJ)": 0.06, "optB88-vdW": -0.21, "rev-vdW-DF2": 0.12}, "agreement": "The slab's 4 methods with dispersion disagree on the sign, and span 0.33 eV, about a value near zero."}, {"quantity": "reaction energy with the by-product in the gas, from the reactants apart", "eV": {"r²SCAN+rVV10": 0.87, "HSE06-D3(BJ)": 0.23, "optB88-vdW": 1.11, "rev-vdW-DF2": 1.44}, "agreement": "The slab's 4 methods with dispersion agree on the sign, and span 1.21 eV, or 139% of r²SCAN+rVV10's value."}, {"quantity": "desorption energy of the by-product, which includes the surface's relaxation afterwards, with no barrier searched for", "eV": {"r²SCAN+rVV10": 0.92, "HSE06-D3(BJ)": 0.18, "optB88-vdW": 1.32, "rev-vdW-DF2": 1.32}, "agreement": "The slab's 4 methods with dispersion agree on the sign, and span 1.14 eV, or 124% of r²SCAN+rVV10's value."}], "notes": ["HSE06-D3(BJ)'s values are less sure, since the program warned of the surface after the step (dispersion reference change).", "In HSE06-D3(BJ) the atoms' moments differ much from r²SCAN+rVV10's in saddle 1.", "optB88-vdW's values are less sure, since the program warned of the surface after the step (changed spin).", "In optB88-vdW the atoms' moments differ much from r²SCAN+rVV10's in the surface after the step.", "rev-vdW-DF2's values are less sure, since the program warned of the surface after the step (changed spin).", "In rev-vdW-DF2 the atoms' moments differ much from r²SCAN+rVV10's in the surface after the step."], "states": [{"state": "the path's start", "is": "a minimum", "energy_eV": -0.63, "lengths_Å": {"H101–C113": 4.41, "Co112–O106": 4.06, "O100–H101": 0.96, "Co112–C113": 2.13, "Co112–C114": 2.07, "Co112–C115": 2.08, "Co112–C116": 2.11, "Co112–C117": 2.06}, "bonded_neighbours_Å": {"O100": "H101 0.96, Al84 1.83, Al75 1.90", "H101": "O100 0.96", "O106": "H107 0.96, Al75 1.72", "Co112": "10 C at 2.06 to 2.13", "C113": "H118 1.08, C114 1.42, C117 1.43, Co112 2.13", "C114": "H119 1.08, C113 1.42, C115 1.44, Co112 2.07", "C115": "H120 1.08, C116 1.41, C114 1.44, Co112 2.08", "C116": "H121 1.08, C115 1.41, C117 1.44, Co112 2.11", "C117": "H122 1.08, C113 1.43, C116 1.44, Co112 2.06"}, "bader_charges_e": {"O100": -1.49, "H101": 0.62, "O106": -1.43, "Co112": 0.78, "C113": -0.12, "C114": -0.13, "C115": -0.11, "C116": -0.11, "C117": -0.14, "sum over the atoms from the gas": 0.03}, "moments_muB": {"cell": 1.0, "Co112": 0.81}, "gap_eV": {"r²SCAN+rVV10": 0.92, "HSE06-D3(BJ)": 2.25}, "dipole_e_Å": -0.13}, {"state": "saddle 1", "is": "a saddle", "energy_eV": 0.36, "lengths_Å": {"H101–C113": 2.98, "Co112–O106": 2.48, "O100–H101": 0.96, "Co112–C113": 2.47, "Co112–C114": 2.74, "Co112–C115": 2.55, "Co112–C116": 2.1, "Co112–C117": 2.06}, "angles_deg": {"O100–H101–C113": 115, "Co112–C113–H101": 100, "C113–Co112–O106": 88, "C114–Co112–O106": 67, "C115–Co112–O106": 78, "C116–Co112–O106": 112, "C117–Co112–O106": 121}, "imaginary_wavenumber_per_cm": 111, "bonded_neighbours_Å": {"O100": "H101 0.96, Al84 1.83, Al75 1.89", "H101": "O100 0.96", "O106": "H107 0.96, Al75 1.73", "Co112": "C126 2.04, C117 2.06, C127 2.08, C116 2.10, C123 2.12, C125 2.16, C124 2.18", "C113": "H118 1.08, C114 1.41, C117 1.42", "C114": "H119 1.08, C115 1.41, C113 1.41", "C115": "H120 1.08, C114 1.41, C116 1.41", "C116": "H121 1.08, C115 1.41, C117 1.44, Co112 2.10", "C117": "H122 1.08, C113 1.42, C116 1.44, Co112 2.06"}, "bader_charges_e": {"O100": -1.49, "H101": 0.61, "O106": -1.42, "Co112": 0.85, "C113": -0.12, "C114": -0.06, "C115": -0.09, "C116": -0.14, "C117": -0.14}, "moments_muB": {"cell": 1.0, "Co112": 0.91}, "gap_eV": {"r²SCAN+rVV10": 1.0, "HSE06-D3(BJ)": 2.55}, "dipole_e_Å": -0.33}, {"state": "intermediate 1", "is": "a minimum", "energy_eV": -0.18, "lengths_Å": {"H101–C113": 2.14, "Co112–O106": 1.93, "O100–H101": 0.98, "Co112–C113": 3.0, "Co112–C114": 3.46, "Co112–C115": 3.1, "Co112–C116": 2.24, "Co112–C117": 2.14}}, {"state": "saddle 2", "is": "a saddle", "energy_eV": 0.27, "lengths_Å": {"H101–C113": 1.33, "Co112–O106": 1.89, "O100–H101": 1.31, "Co112–C113": 3.01, "Co112–C114": 3.46, "Co112–C115": 3.05, "Co112–C116": 2.16, "Co112–C117": 2.12}, "angles_deg": {"O100–H101–C113": 178, "Co112–C113–H101": 80, "C113–Co112–O106": 75, "C114–Co112–O106": 62, "C115–Co112–O106": 69, "C116–Co112–O106": 94, "C117–Co112–O106": 101}, "imaginary_wavenumber_per_cm": 999, "bonded_neighbours_Å": {"O100": "Al84 1.78, Al75 1.80", "H101": "C113 1.33", "O106": "H107 0.97, Al75 1.80, Co112 1.89", "Co112": "O106 1.89, C126 2.04, C124 2.08, C127 2.08, C123 2.08, C125 2.10, C117 2.12, C116 2.16", "C113": "H118 1.09, H101 1.33, C114 1.45, C117 1.47", "C114": "H119 1.08, C115 1.37, C113 1.45", "C115": "H120 1.08, C114 1.37, C116 1.44", "C116": "H121 1.08, C117 1.42, C115 1.44, Co112 2.16", "C117": "H122 1.08, C116 1.42, C113 1.47, Co112 2.12"}, "bader_charges_e": {"O100": -1.57, "H101": 0.42, "O106": -1.34, "Co112": 0.91, "C113": -0.17, "C114": -0.06, "C115": -0.08, "C116": -0.13, "C117": -0.14}, "moments_muB": {"cell": 1.0, "Co112": 0.89}, "gap_eV": {"r²SCAN+rVV10": 1.84, "HSE06-D3(BJ)": 3.29}, "dipole_e_Å": 0.03}, {"state": "the path's end", "is": "a minimum", "energy_eV": -0.05, "lengths_Å": {"H101–C113": 1.1, "Co112–O106": 1.86, "O100–H101": 2.26, "Co112–C113": 2.97, "Co112–C114": 3.37, "Co112–C115": 2.98, "Co112–C116": 2.1, "Co112–C117": 2.03}, "bonded_neighbours_Å": {"O100": "Al75 1.74, Al84 1.75", "H101": "C113 1.10", "O106": "H107 0.97, Al75 1.82, Co112 1.86", "Co112": "O106 1.86, C117 2.03, C126 2.05, C127 2.08, C123 2.09, C116 2.10, C124 2.12, C125 2.12", "C113": "H118 1.10, H101 1.10, C114 1.50, C117 1.51", "C114": "H119 1.08, C115 1.35, C113 1.50", "C115": "H120 1.08, C114 1.35, C116 1.46", "C116": "H121 1.08, C117 1.41, C115 1.46, Co112 2.10", "C117": "H122 1.08, C116 1.41, C113 1.51, Co112 2.03"}, "bader_charges_e": {"O100": -1.68, "H101": 0.12, "O106": -1.32, "Co112": 0.96, "C113": 0.0, "C114": -0.05, "C115": -0.05, "C116": -0.12, "C117": -0.12}, "moments_muB": {"cell": 1.0, "Co112": 0.92}, "gap_eV": {"r²SCAN+rVV10": 1.97, "HSE06-D3(BJ)": 3.46}, "dipole_e_Å": 0.54}, {"state": "the surface after the step", "is": "a minimum", "lengths_Å": {"Co112–O106": 2.01}, "bonded_neighbours_Å": {"O100": "Al75 1.73, Al84 1.74", "O106": "H107 0.97, Al75 1.83, Co112 2.01", "Co112": "O106 2.01, O69 2.06, C124 2.16, C123 2.20, C125 2.20, C127 2.24, C126 2.27"}, "bader_charges_e": {"O100": -1.69, "O106": -1.36, "Co112": 1.12}, "moments_muB": {"cell": 3.0, "Co112": 2.47, "C126": 0.11}, "gap_eV": {"r²SCAN+rVV10": 1.59, "HSE06-D3(BJ)": 3.35}, "band_edges_from_the_vacuum_eV": {"r²SCAN+rVV10": {"highest_filled": -4.97, "lowest_empty": -3.38}, "HSE06-D3(BJ)": {"highest_filled": -5.68, "lowest_empty": -2.33}}, "dipole_e_Å": -0.23, "other_bonds_since_the_reactants": "O69–Co112 formed, and Al75–O79 parted"}, {"state": "the leaving gas", "is": "a molecule of C₅H₆", "lengths_Å": {"H101–C113": 1.1}, "bonded_neighbours_Å": {"H101": "C113 1.10", "C113": "H118 1.10, H101 1.10, C114 1.50, C117 1.50", "C114": "H119 1.08, C115 1.35, C113 1.50", "C115": "H120 1.08, C114 1.35, C116 1.46", "C116": "H121 1.08, C117 1.35, C115 1.46", "C117": "H122 1.08, C116 1.35, C113 1.50"}, "bader_charges_e": {"H101": 0.03, "C113": 0.02, "C114": -0.05, "C115": -0.04, "C116": -0.04, "C117": -0.05}, "homo_lumo_gap_eV": {"r²SCAN+rVV10": 4.15, "HSE06-D3(BJ)": 5.0}}], "vibrations_at_its_top": {"method": "r²SCAN+rVV10, harmonic, with imaginary wavenumbers written as negative", "moving_atoms": "C10H12CoO", "zero_point_energy_less_the_reactants_eV": 0.02, "wavenumbers_per_cm": [3878, 3763, 3230, 3224, 3221, 3210, 3206, 3202, 3201, 3189, 3184, 3177, 1472, 1461, 1450, 1432, 1380, 1372, 1368, 1314, 1286, 1283, 1135, 1133, 1081, 1074, 1073, 1052, 1032, 1028, 1012, 1006, 900, 890, 873, 868, 853, 842, 838, 835, 827, 813, 804, 800, 783, 750, 740, 728, 610, 602, 596, 583, 453, 371, 309, 301, 290, 255, 242, 218, 216, 175, 153, 139, 96, 76, 73, 54, 45, 32, 22, -119]}, "positions_Å": {"saddle 1": "Al75 9.14 2.52 15.82; Al84 8.08 -0.04 15.64; O100 7.56 1.59 16.31; H101 7.04 1.76 17.09; O106 10.12 2.55 17.24; H107 10.26 3.39 17.68; Co112 10.67 0.89 19.00; C113 8.29 0.95 19.68; C114 8.44 2.36 19.60; C115 9.56 2.74 20.35; C116 10.13 1.58 20.91; C117 9.33 0.46 20.50; H118 7.51 0.36 19.23; H119 7.82 3.03 19.02; H120 9.94 3.75 20.46; H121 10.94 1.55 21.63; H122 9.41 -0.55 20.88; C123 11.52 -0.09 17.31; C124 12.43 0.94 17.71; C125 12.82 0.71 19.04; C126 12.11 -0.46 19.49; C127 11.35 -0.98 18.39; H128 11.04 -0.16 16.34; H129 12.70 1.80 17.12; H130 13.46 1.33 19.64; H131 12.18 -0.90 20.47; H132 10.76 -1.88 18.41", "the surface after the step": "O69 13.04 3.72 14.93; Al75 9.02 2.49 15.95; Al84 8.15 0.07 15.80; O100 7.72 1.55 16.61; O106 10.51 3.00 16.87; H107 10.32 3.90 17.17; Co112 12.52 3.03 16.80; C123 14.47 2.32 17.52; C124 14.18 3.61 18.05; C125 13.04 3.49 18.89; C126 12.63 2.13 18.88; C127 13.49 1.42 18.01; H128 15.31 2.09 16.88; H129 14.75 4.51 17.87; H130 12.57 4.29 19.45; H131 11.76 1.73 19.37; H132 13.43 0.36 17.79"}, "notes_on_the_results": {"doubts": ["The total spin changes between the path's end and the products apart. The crossing between the spin states wasn't calculated, and may lie higher or slow the step.", "The program warned of the electronic state or energy of the surface after the step (changed spin)."]}}], "other_sorts_that_were_searched": [{"sort": "scission of its Co–C₅H₅ bond", "equation": "CoCp₂ → Co(C₅H₅)* + C₅H₅*", "outcome": "The search hadn't ended after 540 DFT calculations. Nor did the potential find a product that holds together."}], "rates": {"about": "Rates are by transition-state theory, from each named method's energies on r²SCAN+rVV10's structures, with a value for each temperature. The spread is the range of the methods' logarithms. rev-vdW-DF2 and optB88-vdW are close kin, so their agreement shows little. Gases are ideal, with their translation, rigid rotation, symmetry number and spin. Calculated vibrations are r²SCAN+rVV10's harmonic ones, of the whole molecule and of the surface's light atoms that it engages. A small imaginary one counts as real, and any under 50 cm⁻¹ is raised to that. Every site is taken to cover 0.2 nm², to match the calculated one, to ignore its neighbours and to trap each molecule that strikes it while it's empty. Desorption follows from that by detailed balance. “At once” marks a constant over kT/h, about 10¹³ s⁻¹, where this theory fails and no spread is given. A reaction's rate is how fast an unreacted site is converted for good, if that were its only reaction. A product can fall back until its by-product leaves, or until a further step uses it up, which is assumed to take a second. Only the time that a site spends unreacted is counted, so a rate can exceed that step's. The rate includes the wait for a molecule, so it can't exceed the collisions, and methods that all reach that limit may still differ on the barrier. Tunnelling, other conformers and a weakly bound molecule's free gliding are left out, so the spread isn't the whole error. These are single steps on an ideal face, and not rates of growth.", "celsius": [150, 250, 350, 450], "gas_pressure_Pa": 10, "log10_collisions_with_a_site_per_second": [4.3, 4.2, 4.2, 4.2], "the_whole_molecule": {"vibrations": "calculated", "entropy_of_adsorption_J_per_mol_K_at_250_C_and_1_bar": -171, "desorption": {"log10_prefactor_per_second_at_250_C": 16.9, "arrhenius_activation_energy_eV_at_250_C": {"r²SCAN+rVV10": 0.76, "rev-vdW-DF2": 0.66, "optB88-vdW": 0.9, "HSE06-D3(BJ)": 0.83}, "log10_rate_constant_per_second": {"r²SCAN+rVV10": [7.9, 9.6, 10.8, 11.6], "rev-vdW-DF2": [9.1, 10.6, 11.6, 12.3], "optB88-vdW": [6.2, 8.3, 9.6, 10.6], "HSE06-D3(BJ)": [7.1, 9.0, 10.2, 11.1], "spread": [2.9, 2.3, 2.0, 1.7]}}, "log10_share_of_sites_taken_if_it_did_not_react": {"r²SCAN+rVV10": [-3.6, -5.4, -6.6, -7.5], "rev-vdW-DF2": [-4.8, -6.4, -7.4, -8.2], "optB88-vdW": [-1.9, -4.0, -5.4, -6.5], "HSE06-D3(BJ)": [-2.8, -4.8, -6.1, -7.0], "spread": [2.9, 2.4, 2.0, 1.7]}}, "reactions": [{"equation": "O–H* + CoCp₂ → O–Co(C₅H₅)* + CpH", "vibrations": "calculated", "over_its_transition_state_from_the_bound_molecule": {"log10_prefactor_per_second_at_250_C": 12.6, "arrhenius_activation_energy_eV_at_250_C": {"r²SCAN+rVV10": 1.22, "rev-vdW-DF2": 1.33, "optB88-vdW": 1.28, "HSE06-D3(BJ)": 1.28}, "log10_rate_constant_per_second": {"r²SCAN+rVV10": [-1.9, 0.9, 2.7, 4.1], "rev-vdW-DF2": [-3.2, -0.2, 1.9, 3.3], "optB88-vdW": [-2.7, 0.3, 2.2, 3.7], "HSE06-D3(BJ)": [-2.6, 0.3, 2.2, 3.7], "spread": [1.3, 1.1, 0.8, 0.8]}}, "log10_reverse_rate_constant_per_second": {"r²SCAN+rVV10": [10.2, 11.1, 11.7, 12.1], "rev-vdW-DF2": [9.7, 10.7, 11.4, 11.9], "optB88-vdW": [9.3, 10.3, 11.0, 11.6], "HSE06-D3(BJ)": [11.6, 12.2, 12.6, 13.0], "spread": [2.3, 1.9, 1.6, 1.4]}, "desorption_of_its_by_product": {"log10_prefactor_per_second_at_250_C": 18.9, "arrhenius_activation_energy_eV_at_250_C": {"r²SCAN+rVV10": 0.79, "rev-vdW-DF2": 1.2, "optB88-vdW": 1.19}, "log10_rate_constant_per_second": {"r²SCAN+rVV10": [9.5, 11.3, 12.5, "at once"], "rev-vdW-DF2": [4.7, 7.4, 9.3, 10.6], "optB88-vdW": [4.7, 7.5, 9.3, 10.6], "HSE06-D3(BJ)": ["at once", "at once", "at once", "at once"]}}, "log10_chance_that_a_colliding_molecule_reacts_before_it_leaves": {"r²SCAN+rVV10": [-10.6, -9.0, -8.1, -7.5], "rev-vdW-DF2": [-17.4, -14.1, -11.9, -10.3], "optB88-vdW": [-13.4, -10.9, -9.2, -8.0], "HSE06-D3(BJ)": [-9.7, -8.7, -8.0, -7.5], "spread": [7.7, 5.4, 3.9, 2.8]}, "log10_rate_per_site_per_second": {"r²SCAN+rVV10": [-6.4, -4.8, -3.9, -3.4], "rev-vdW-DF2": [-13.1, -9.9, -7.7, -6.1], "optB88-vdW": [-9.1, -6.6, -5.0, -3.8], "HSE06-D3(BJ)": [-5.5, -4.5, -3.8, -3.3], "spread": [7.6, 5.4, 3.9, 2.8]}}]}, "run_times": ["placing of the adsorbate's starts, by geometry alone: 6 s on 4 vCPUs (Intel Xeon).", "relaxations with a learned potential, and not DFT, 2 runs (132 atoms): 1 to 53 s each on one shared H100.", "anneals by molecular dynamics, and relaxations with a learned potential, and not DFT, 2 runs (121 to 132 atoms): 34 to 55 s each on one shared H100.", "search for poses with the learned potential PET-MAD-S 1.6.0 and D3 (132 atoms): 2,706 s on 16 vCPUs (AMD EPYC).", "r²SCAN+rVV10 relaxation in our DFT code, with the learned potential PET-MAD choosing the steps, 11 runs (111 to 132 atoms): 35 to 1,359 s each on 16 vCPUs (AMD EPYC, Intel Xeon).", "r²SCAN+rVV10 single point in our DFT code, with a search for lower electronic states, 11 runs (111 to 132 atoms): 40 to 460 s each on 16 vCPUs (AMD EPYC, Intel Xeon).", "r²SCAN+rVV10 relaxation of a molecule in our DFT code, with the learned potential PET-MAD choosing the steps (21 atoms): 65 s on 16 vCPUs (AMD EPYC).", "r²SCAN+rVV10 single point of a molecule in our DFT code, with a search for lower electronic states (21 atoms): 63 s on 16 vCPUs (AMD EPYC).", "search for the step's paths with the learned potential PET-MAD and D3(BJ), 2 runs (132 atoms): 6,746 to 7,986 s each on 32 vCPUs (AMD EPYC).", "first guesses at the step's saddles with the learned potential PET-MAD and D3(BJ), 2 runs (132 atoms): 545 to 574 s each on 16 vCPUs (AMD EPYC, Intel Xeon).", "searches for saddles and their ends with a learned potential, and not DFT, 6 runs (132 atoms): 51 to 858 s each on one shared H100.", "turning groups about their bonds, with no energies, 2 runs: 2 to 4 s each on 4 vCPUs (AMD EPYC).", "checks of the proposed structures with the learned potential PET-MAD and D3(BJ), 2 runs (132 atoms): 557 to 1,418 s each on 8 vCPUs (AMD EPYC).", "r²SCAN+rVV10 search for saddles and their ends in our DFT code, with the learned potential PET-MAD choosing the steps, 2 runs (132 atoms): 4,832 to 13,588 s each on 32 vCPUs (Intel Xeon).", "r²SCAN+rVV10 search for saddles and their ends in our DFT code, with the learned potential PET-MAD choosing the steps, 2 runs (132 atoms): 3,218 to 3,544 s each on 16 vCPUs (AMD EPYC, Intel Xeon).", "r²SCAN+rVV10 relaxation of a molecule in our DFT code, with the learned potential PET-MAD choosing the steps (11 atoms): 60 s on 8 vCPUs (Intel Xeon).", "r²SCAN+rVV10 single point of a molecule in our DFT code, with a search for lower electronic states (11 atoms): 78 s on 8 vCPUs (Intel Xeon).", "rev-vdW-DF2 single point of a molecule in our DFT code, with a search for lower electronic states (21 atoms): 27 s on 16 vCPUs (AMD EPYC).", "optB88-vdW single point of a molecule in our DFT code, with a search for lower electronic states (21 atoms): 67 s on 16 vCPUs (Intel Xeon).", "HSE06-D3(BJ) single point of a molecule in our DFT code, with a search for lower electronic states (21 atoms): 677 s on 16 vCPUs (Intel Xeon).", "rev-vdW-DF2 single point of a molecule in our DFT code, with a search for lower electronic states (11 atoms): 79 s on 8 vCPUs (Intel Xeon).", "optB88-vdW single point of a molecule in our DFT code, with a search for lower electronic states (11 atoms): 88 s on 8 vCPUs (Intel Xeon).", "HSE06-D3(BJ) single point of a molecule in our DFT code, with a search for lower electronic states (11 atoms): 61 s on 8 vCPUs (Intel Xeon).", "rev-vdW-DF2 single point in our DFT code, with a search for lower electronic states, 2 runs (111 to 132 atoms): 29 to 105 s each on 16 vCPUs (AMD EPYC, Intel Xeon).", "optB88-vdW single point in our DFT code, with a search for lower electronic states, 2 runs (111 to 132 atoms): 49 to 55 s each on 16 vCPUs (AMD EPYC, Intel Xeon).", "HSE06-D3(BJ) single point in our DFT code, with a search for lower electronic states (111 atoms): 15 s on one H200.", "rev-vdW-DF2 single points on 5 structures in our DFT code, with a search for lower electronic states (132 atoms): 1,061 s on 16 vCPUs (Intel Xeon).", "optB88-vdW single points on 5 structures in our DFT code, with a search for lower electronic states (132 atoms): 349 s on 16 vCPUs (AMD EPYC).", "HSE06-D3(BJ) single points on 5 structures in our DFT code, with a search for lower electronic states (132 atoms): 5,177 s on 16 vCPUs (Intel Xeon).", "search for the lowest product with the learned potential PET-MAD and D3(BJ) (132 atoms): 357 s on 16 vCPUs (Intel Xeon).", "r²SCAN+rVV10 force constants by finite differences in our DFT code, 16 runs (21 to 132 atoms): 126 to 2,491 s each on 16 vCPUs (AMD EPYC, Intel Xeon).", "HSE06-D3(BJ) single point in our DFT code, with a search for lower electronic states (132 atoms): 1,574 s on 16 vCPUs (Intel Xeon).", "r²SCAN+rVV10 force constants by finite differences in our DFT code (11 atoms): 719 s on 8 vCPUs (Intel Xeon)."]}